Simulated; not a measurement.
{"formula": "La3Mg7Ir4", "space_group": "C2/m", "property": "optical response and colour of a metal", "method": {"name": "r²SCAN", "program": "dft", "known_error": "In our tests on 21 metals, its reflectance near 633 nm missed the measured one by 4 percentage points in the median, but by 19 to 28 in copper, TiN and AuAl₂, and in an earlier test by 38 in VN."}, "notes": ["The spectrum is that of independent particles, without local fields or spin–orbit coupling. The free electrons' damping isn't calculated, but taken as 0.1 eV. The transitions between bands are smeared by 0.1 eV, and their lifetimes, which would smooth peaks and dips, are left out.", "A reflectance is a flat surface's at normal incidence, and the colour is that of its mirror reflection in daylight. They and ε are means over polarisations. The film is free-standing and has that mean ε, and the sunlight is AM1.5G. The sphere is far smaller than the wavelength, and a value for a range is a mean over photon energy.", "r²SCAN misplaces the f levels of La, so the transitions from or to them are unreliable.", "The lowest plasmon is taken as the first energy at which ε₁ rises through zero with an ε₂ under 2, or under 5 if that zero is sharp. The strongest peak of energy loss can lie far higher. Over 8 eV ε₁ often grazes zero, so the plasmon can be many eV wide, and another zero could have counted. Its energy hasn't been tested against measurement."], "values": {"unscreened_plasma_energy_of_free_electrons_eV": 2.95, "least_unscreened_plasma_energy_over_polarisations_eV": 2.53, "polarisation_of_plasmon_and_onset": "in the direction in which the crystal conducts best", "lowest_plasmon_eV": 12.86, "interband_onset_eV": null, "reflectance_percent": {"450 nm": 55, "550 nm": 55, "633 nm": 57, "650 nm": 58}, "permittivity_at_633_nm": {"ε1": -2.4, "ε2": 21}, "interband_ε2": {"0.5 eV": 84, "0.75 eV": 55, "1 eV": 40, "1.25 eV": 29, "1.5 eV": 25, "2 eV": 20, "3 eV": 14, "5 eV": 5.6}, "plasmonic_quality_−ε1/ε2_at_633_nm": 0.12, "colour_CIELAB": {"L*": 79, "a*": 1, "b*": 1, "C*": 1}, "sunlight_absorbed_by_an_opaque_piece_percent": 39, "daylight_through_a_10_nm_film_percent": 23, "width_of_hyperbolic_range_eV": 0.0, "absorption_of_a_small_sphere_in_water_um2_per_um3": {"400 to 700 nm": 16, "700 to 1350 nm": 5.1}, "mean_interband_ε2_from_800_to_2500_nm": 44}, "structure": {"cell": {"a": 16.295, "b": 4.238, "c": 10.62, "beta": 124.62}, "sites": [["La", "2a", 0, 0, 0], ["La", "4i", 0.2991, 0, 0.2785], ["Mg", "2c", 0, 0, 0.5], ["Mg", "4i", 0.1704, 0, 0.428], ["Mg", "4i", 0.3201, 0, 0.9926], ["Mg", "4i", 0.4857, 0, 0.7131], ["Ir", "4i", 0.1059, 0, 0.8065], ["Ir", "4i", 0.333, 0, 0.7399]], "relaxed_in": "r²SCAN", "starting_structure": "a calculated one from the Alexandria database"}, "ground_state": {"method": "r²SCAN", "program": "dft", "energy_above_hull_meV_per_atom": 35, "magnetic_order": "none"}, "notes_on_the_results": {"notes": ["The free electrons' plasma energy is 2.95 eV (3.3 along b, 3.0 nearly perpendicular to the bc plane and 2.5 at 6° from c). The plasmon is given for light polarised in the direction in which the crystal conducts best. That polarisation's ε₁ first rises through zero at 1.58 eV, but with an ε₂ of 24 that is too damped to count as a plasmon. The lowest zero that is sharp, or has little loss, is the plasmon at 12.86 eV.", "For light polarised in the direction in which the crystal conducts best, the ε₂ of the transitions between bands is already over 1 at 0.3 eV, the lowest energy that is looked at, so no onset is given. A clear window, in which it stays under 1 just above the plasmon, is looked for only where the plasmon lies under 5 eV.", "The absorption of a small sphere of it in water has no strong, clear peak between 0.5 and 5 eV, but rises to 93 μm² per μm³ by 5 eV. The sphere's plasmon needs ε₁ near −3.5 and a small ε₂.", "From 1.59 eV to 1.88 eV, ε₁ is negative for one polarisation and positive for another, and that is the widest of several such stretches. But to count as hyperbolic it has to be larger in size than ε₂ in both, and no such range is 0.05 eV wide. Within that stretch it comes nearest at 1.68 eV, where ε is −9.0 + 20i nearly perpendicular to the ab plane and 0.79 + 25i along b."]}, "run_times": {"this_property": ["r²SCAN single point with independent-particle optics (14 atoms, 216 k-points, 108-point k-mesh for the optics, 229 bands, k·p interpolation between the k-points): 83 s on 16 vCPUs (AMD EPYC)."]}}